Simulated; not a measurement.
{"formula": "Rb3TlCe3Se8", "space_group": "R-3m", "property": "orbital make-up of the electronic states", "method": {"name": "r²SCAN+rVV10, with Löwdin's projections of the states", "program": "our DFT code", "known_error": "In our tests on 61 crystals, our DFT code and VASP agreed within 0.05 eV on a centre and 1 point on a share nine times in ten, but another choice of orbitals often changes a share by 10 to 60% of itself, and typically moves a centre by 0.1 eV, or by 0.3 for an early metal's d and 0.7 for a metal's p."}, "notes": ["Our DFT code projects the states on free atoms' orbitals, made orthogonal by Löwdin's method, and our own script averages over energy, so counts and shares are approximate.", "A shell's centre is the mean energy of the middle 80% of its filled states, over all its element's atoms, and its marks are the means around their 10% and 90% points. Its count includes its share of the bonds, so a formally empty shell has one too.", "Energies are from the Fermi level, and states are counted down to −12 eV, or −17 for Rb 4p, Tl 6s, Tl 6p, Ce 5d and Se 4p. A shell may have gaps between its marks, so its centre is a mean and needn't be a level. Weight in a distant band can pull a mark far out, and the centre too.", "Densities of states are of both spins, and are converged to about 5%, except beside narrow peaks and in dips. Those at the Fermi level are averaged over about 0.1 eV, so beside a steep edge they take in its tail.", "The empty d shell of Rb isn't projected on, though those of Ca, Sr and Ba are. So the other atoms' figures take in part of that weight, and can read up to about a fifth higher than they would beside one of those three.", "Most metals' empty p shells aren't projected on, so their neighbours' counts and shares take in part of that weight.", "The d shell of Ce is wide enough to take in part of the neighbours' states, so its weight in the filled states and at the Fermi level can be too high.", "These states are calculated without spin–orbit coupling, which would split Ce 4f, Rb 4p, Se 4p and Tl 6p.", "The remaining notes are on the crystal's structure and ground state.", "r²SCAN leaves the 4f electron of trivalent Ce at the Fermi level, which can make an insulator a metal. A partly filled 4f shell has several states in r²SCAN, and a calculation can end in one that is up to 0.1 eV per atom above the lowest.", "r²SCAN+rVV10 can give a metal moments that are too large, or that the real one lacks, and can choose the wrong order."], "caution": "The crystal's structure or ground state is in some doubt; see the notes after the results.", "values": {"filled_shells": {"Rb 4p": {"electrons_per_atom": 6.0, "centre_eV": -11.09, "lower_mark_eV": -11.5, "upper_mark_eV": -10.9}, "Tl 6s": {"electrons_per_atom": 1.3, "centre_eV": -5.89, "lower_mark_eV": -8.4, "upper_mark_eV": -3.5}, "Tl 6p": {"electrons_per_atom": 1.4, "centre_eV": null, "lower_mark_eV": null, "upper_mark_eV": -1.9}, "Ce 5d": {"electrons_per_atom": 1.9, "centre_eV": null, "lower_mark_eV": null, "upper_mark_eV": -1.7}, "Ce 4f": {"electrons_per_atom": 1.1, "centre_eV": -0.62, "lower_mark_eV": -1.8, "upper_mark_eV": 0.0}, "Se 4p": {"electrons_per_atom": 4.7, "centre_eV": -2.04, "lower_mark_eV": -3.1, "upper_mark_eV": -1.1}}, "states_at_the_fermi_level_per_eV_per_atom": 1.1, "mean_states_per_eV_per_atom_in_ranges_from_the_fermi_level": {"−1.5 to 0 eV": 0.67, "−0.3 to 0 eV": 0.44, "0 to 0.3 eV": 0.37, "0 to 1.5 eV": 1.5}, "shares_at_the_fermi_level_percent": {"Ce 4f": 94, "Se 4p": 2, "Tl 6s": 2, "Ce 5d": 1}, "states_at_the_fermi_level_per_eV_per_atom_of_its_element": {"Tl 6s": 0.31, "Tl 6p": 0.012, "Ce 5d": 0.073, "Ce 4f": 5.17, "Se 4p": 0.051}}, "structure": {"cell": {"a": 8.519, "c": 23.939}, "sites": [["Rb", "9d", 0.5, 0, 0.5], ["Tl", "3a", 0, 0, 0], ["Ce", "9e", 0.5, 0, 0], ["Se", "6c", 0, 0, 0.2664], ["Se", "18h", 0.1645, 0.8355, 0.6004]], "relaxed_in": "r²SCAN+rVV10", "starting_structure": "a calculated one from the Alexandria database"}, "ground_state": {"method": "r²SCAN+rVV10", "program": "our DFT code", "energy_above_hull_meV_per_atom": 72, "magnetic_order": "ferromagnetic", "kind_of_order_is_decided_in_this_method": false}, "notes_on_the_results": {"notes": ["Part of Tl 6p lies far down, among the s bands, which pull its lower mark down to −12.2 eV, and can pull its centre too, which comes out at −4.69 eV, so neither is given as a value.", "Part of Ce 5d lies far down, among the s bands, which pull its lower mark down to −11.6 eV, and can pull its centre too, which comes out at −3.33 eV, so neither is given as a value.", "Within 1.5 eV of the Fermi level the density of states, per eV and atom and averaged over about 0.1 eV, is highest (5.52) at +1.30 eV. It stays above half of that from +1.18 to +1.48 eV. Unaveraged, it is under 0.002, as in a gap or a very light band, from about −0.67 to −0.42 eV.", "The remaining notes are on the crystal's structure and ground state.", "The magnetic order is undecided, since the lowest states are too close to rank with confidence."]}, "run_times": {"this_property": ["Our DFT code, r²SCAN+rVV10 single point with density of states (15 atoms, 5×5×5 k-mesh, 10×10×10 k-mesh for the density of states, spin-polarised): 2.7 min on 16 vCPUs (Intel Xeon)."]}}